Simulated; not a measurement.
{"formula": "CsCuMnCl5", "space_group": "C2/c", "property": "refractive index and optical absorption", "method": {"name": "r²SCAN+U+rVV10 by independent particles, moved to HSE06's gap, without excitons, local fields, phonons or spin–orbit coupling", "program": "dft", "known_error": "We have no test on magnets, and in our tests on 54 other crystals with direct gaps over 1.2 eV, it missed the refractive index measured below the gap by 3% on average."}, "notes": ["HSE06 can hold up moments and open a false gap in a compound that is really a metal, as many with one d electron or a mixed valence are.", "The onsets share the error of HSE06's gap. In our tests on 44 magnetic insulators of 3d metals, HSE06 missed the measured gap, mostly an edge of absorption, by 0.7 eV on average, and was usually too wide.", "Coordinates of k are in the reciprocal axes of the conventional cell.", "The remaining notes are on the crystal's structure and ground state.", "r²SCAN binds monovalent Cu in halides too weakly against divalent Cu and the metal, by 0.3 to 0.5 eV for each Cu atom in our tests against measurement. So it makes the real CuCl, CuBr and CuI unstable, and halides with less Cu too stable.", "r²SCAN+U+rVV10 can choose the wrong magnetic order, or give one to a crystal that really has none."], "caution": "Some of these results are doubtful; see the notes after them.", "values": {"refractive_index_at_long_wavelengths": 2.08, "electronic_permittivity": 4.33, "refractive_index_at_589_nm": 1.52, "refractive_index_at_589_nm_by_polarisation": {"at 41° from c": 1.0, "at 22° from a": 1.52, "along b": 1.98}, "birefringence_at_long_wavelengths": 0.313, "birefringence_at_589_nm": 0.982, "abbe_number": null, "onset_of_direct_absorption_at_1_per_μm_eV": 1.46, "onset_above_band_gap_eV": 0.08, "onset_of_direct_absorption_at_10_per_μm_eV": 1.48, "direct_absorption_at_589_nm_per_μm": 12, "efficiency_of_an_ideal_solar_cell_0.5_μm_thick_by_direct_absorption_percent": 30.3}, "structure": {"cell": {"a": 8.044, "b": 12.191, "c": 9.211, "beta": 108.8}, "sites": [["Cs", "4e", 0, 0.3382, 0.25], ["Cu", "4e", 0, 0.682, 0.25], ["Mn", "4a", 0, 0, 0], ["Cl", "4e", 0, 0.0617, 0.25], ["Cl", "8f", 0.0689, 0.1978, 0.5904], ["Cl", "8f", 0.1708, 0.431, 0.9336]], "relaxed_in": "r²SCAN+U+rVV10 (U = 1.7 eV on Mn)", "starting_structure": "a calculated one from the Alexandria database"}, "ground_state": {"method": "r²SCAN+U+rVV10", "program": "dft", "energy_above_hull_meV_per_atom": 92, "magnetic_order": "ferrimagnetic"}, "notes_on_the_results": {"notes": ["Every transition is moved up by 1.15 eV, which makes the least direct gap 1.46 eV, as in HSE06. The band gap in HSE06 is 1.37 eV, and without phonons nothing is absorbed between the two.", "The transition across r²SCAN+U+rVV10's least direct gap, at the zone-boundary point k = (0.5, 0.5, 0), is weak: its Kane energy 2|p|²/m is 0.21 eV, as a mean over polarisations. No transition at that point up to 3.0 eV higher has a mean Kane energy of 1 eV. But absorption is strong just above that gap, so the transition across the least direct gap doesn't describe the edge.", "The polarisations' onsets lie close together: their spread, from where one reaches 1 per μm to where all do, is 0.03 eV.", "Up to 8 eV, the mean ε₂, smoothed by 0.1 eV, has peaks of 4.3 at 1.8 eV, 0.86 at 4.0 eV and 1.6 at 6.8 eV.", "Light of 589 nm lies above the direct gap, so the index there is the real part of a complex one, which we haven't tested and which can change fast with the wavelength. The mean index doesn't rise from 656 nm to 486, where it is 1.94 and 1.65, so it has no Abbe number.", "Sunlight (AM1.5G) offers 33.9 mA/cm² above the band gap of 1.37 eV, of which a film 500 nm thick on a mirror, with no reflection at its front, absorbs 30.6 by direct transitions. With only the radiative loss of a perfect absorber with that gap, a film's efficiency would be 30.3%. That is as uncertain as the absorption near the edge.", "The shift exceeds the gap that it corrects, so the strength of the absorption near the edge is uncertain. Where that absorption is strong, the index is uncertain too, even at long wavelengths. In a magnet one shift for all transitions is crude, and those within an ion's own shell, which colour many such crystals, are missing.", "The remaining notes are on the crystal's structure and ground state.", "The crystal has moments on Cu, which has no U, and in our tests on such compounds so narrow a gap in r²SCAN+U+rVV10 was typically a seventh of HSE06's."]}, "run_times": {"this_property": ["HSE06 single point with band energies (16 atoms, 18 k-points, bands at 7 k-points, spin-polarised): 59 s on 16 vCPUs (Intel Xeon).", "r²SCAN+U+rVV10 single point with independent-particle optics (16 atoms, 100 k-points, 169 bands, k·p interpolation between the k-points, spin-polarised): 81 s on 16 vCPUs (Intel Xeon).", "r²SCAN+U+rVV10 single point with independent-particle optics (16 atoms, 100 k-points, 1 k-point for the optics, 31 empty bands, spin-polarised): 65 s on 16 vCPUs (Intel Xeon).", "Together these used 55 vCPU-minutes."]}}